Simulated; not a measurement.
{"formula": "FrVCl3", "space_group": "P6_3/mmc", "property": "magnetocrystalline anisotropy and orbital moments", "method": {"name": "r²SCAN with spin–orbit coupling, in the projected form, by second variation, without the spins' canting", "program": "dft", "known_error": "On insulators with first-row d³ or high-spin d⁵ ions in our tests, it missed the measured anisotropy by up to 0.35 meV per magnetic atom. On eight of those in the DFT code, second variation missed by up to 0.13 meV, which was half of that crystal's measured value, and gave the wrong sign for one with a tiny anisotropy. r²SCAN has no unique form for spins that can tilt. On 60 random magnets with small cells, in the DFT code but with older PAW data and coarser k-meshes, the spin–orbit part in its multicollinear form, which we trust less, differed from the projected form's by a median of 21%, and had the other sign for 6."}, "notes": ["Spin–orbit coupling is added to the collinear state by second variation. In r²SCAN the spin moments within atomic spheres are V ±2.41 μB. This calculation leaves out the U, so its moments and gap differ from the ground state's. Without spin–orbit coupling, and on a rough k-mesh, the gap is about 2.7 eV.", "The anisotropy is for 0 K, and includes the dipolar energy. We haven't tested the orbital moments against measurements.", "The remaining notes are on the crystal's structure and ground state.", "Nearly all the compounds of Fr from which the hull is built are copies of like elements' compounds, so a missing competing phase is likelier than usual.", "In our tests on five chlorides and bromides, the gap in r²SCAN with a U was up to 1.5 eV too narrow.", "r²SCAN+U+rVV10 can choose the wrong magnetic order, or give one to a crystal that really has none."], "values": {"anisotropy_constant_MJ_per_m3": -0.057, "anisotropy_energy_meV_per_magnetic_atom": -0.05, "easy_plane_at_right_angles_to": "c", "direction_is_clear_of_the_known_error": false, "orbital_moments_μB": {"spins along c": {"V": -0.024}, "spins along a": {"V": -0.021}}}, "structure": {"cell": {"a": 7.288, "c": 6.029}, "sites": [["Fr", "2c", "1/3", "2/3", 0.25], ["V", "2a", 0, 0, 0], ["Cl", "6h", 0.8428, 0.6856, 0.25]], "relaxed_in": "r²SCAN+U+rVV10 (U = 1 eV on V)", "starting_structure": "a guess, made by putting other elements into another crystal's structure, with its cell estimated from like compounds, by learned potentials and a fit to DFT's volumes"}, "ground_state": {"method": "r²SCAN+U+rVV10", "program": "dft", "energy_above_hull_meV_per_atom": 0, "magnetic_order": "antiferromagnetic"}, "notes_on_the_results": {"notes": ["In the calculated order, spins are opposed in all of the V–V pairs at 3.01 Å. The real crystal's pattern can be another.", "The spins come out lying in the plane at right angles to c. Along c they cost 0.050 meV per magnetic atom more, so K = −0.057 MJ/m³. K is less than semilocal functionals usually miss by in an insulator, so which direction is easier isn't settled. The order has less symmetry than the crystal, and this is for the domain whose spins are reversed by the shortest step along [110] and kept by that along a.", "In meV per magnetic atom, the energy along a less that along c is made of −0.0099 from spin–orbit coupling in second variation and −0.0396 from the dipolar fields between the atoms (without a sample's shape). Half the change in each element's spin–orbit energy is Fr −0.0016, V −0.0041, Cl −0.0042. That splits what two elements cause together equally between them, and would add up to the first part if second order were exact.", "Orbital moments are means over a site's atoms, projected on orthogonalised (Löwdin) atomic orbitals, in second variation, and positive where parallel to the atom's spin.", "The dipolar part is summed over the spin density of the run without spin–orbit coupling. It leaves out each atom's field on itself, taking an atom to be all the points that lie nearest to it. With touching spheres as the atoms, it would be −0.0417 meV per magnetic atom, in place of −0.0396.", "In its projected form, r²SCAN sees the spin density only along the direction that is being tested, so a tilt of the spins away from that direction has no exchange field. Symmetry lets the spins cant when they lie along some of these directions. The projected form leaves out the energy of that canting, which can exceed the whole anisotropy, and reverse its sign. Second variation in the multicollinear form, which includes canting but can also give an ion a false anisotropy, above all one of spin ½, would make the whole energy along a less that along c −0.064 meV per magnetic atom, in place of −0.050.", "The finest k-mesh has 144 points, with a smearing of 0.05 eV. The directions are compared by their free energies at that smearing. The PAW data and the cutoff, of 429 eV, are the defaults of the DFT code."]}, "run_times": {"this_property": ["r²SCAN single point (20 atoms, 18 k-points, spin-polarised): 15 s on 8 vCPUs (Intel Xeon).", "NumPy and SciPy, dipolar sum over the spin density: 13 s on 8 vCPUs (Intel Xeon).", "r²SCAN single point with force-theorem magnetic anisotropy, continued from the converged state, 3 runs (20 atoms, 18 k-points, spin-polarised): from 48 s to 2.4 min (144-point k-mesh for the non-self-consistent bands) on 8 vCPUs (Intel Xeon), summing to 5.4 min.", "Together these used 47 vCPU-minutes."]}}